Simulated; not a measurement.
{"subject": "A step of wet etching: the Ge–Ge bond of GeH₂(GeH₃)–GeH₃, attacked in water by HF, with 3 further water molecules", "context": "The cluster is a free molecule that stands for one site of germanium, with no lattice to hold it. The etchant is met in dilute HF. Clusters and etchants are crossed systematically, so this needn't be a workable etch, and one step's rate isn't a film's etch rate.", "cluster_smiles": "[GeH3][GeH2:1][GeH3:2]", "etchant_smiles": "[FH:3]", "numbered_atoms": "1 is the centre, 2 leaves it, and 3 or an atom like it attacks. Protons on N, O, S and halogens are free to move, so the names are of the starting forms.", "total_charge": 0, "method": {"search": "A learned potential (OrbMol-v2), with a correction for the solvent that we fitted to DFT, searched at random for the complexes, intermediates and saddles, with protons passing directly or by way of the other molecules. It kept only paths on which the named etchant breaks the named bond, though a water may bind the centre too, and which leave the cluster's other bonds whole. So an attack by another of the molecules, on another bond or on a capping group may be faster. Most of that search ran on a quicker network that we taught to copy the potential, which then refined the lowest. All structures are closed shells, so no path by way of radicals, or of the solid's own electrons and holes, was searched.", "structures_and_vibrations": "B3LYP-D4 in PySCF, in a C-PCM continuum of water with SMD's radii (but at least 2 Å for metals), then converged the lowest candidates, followed each saddle downhill to both its ends by relaxations in short steps, and gave the vibrations, by differences of its forces. Its basis is def2-SVP on H to F, and def2-TZVP on heavier atoms without the main groups' f functions, with diffuse functions on N, chalcogens and halogens. Every structure, vibration and energy here is from DFT or beyond. ", "energies": "Final energies are single points by PySCF, in the def2-TZVPD basis with density fitting, in SMD's continuum of water at 25 °C, with SMD18's radii for Br and I and at least 2 Å for each metal. Elements past Kr have def2's scalar-relativistic core potentials, and there is no other relativity, no spin–orbit coupling and no counterpoise correction. The second continuum is C-PCM, with 1.2 times the van der Waals radii (1.32 Å for H, and at least 2.4 Å for metals) and no surface tensions. The values in a vacuum are on the same structures. There most ions with two or more negative charges don't bind their last electrons, which only the basis holds in. CCSD(T) is a composite estimate of its basis limit in a vacuum, with ωB97M-V's solvation energy added: Hartree–Fock in quadruple zeta, MP2's correlation extrapolated from triple and quadruple zeta (both by PySCF), and Psi4's DLPNO-CCSD(T) less its local MP2 in triple zeta, with its normal cut-offs, but for a tight one on pairs and looser ones on triples. The bases are jun-cc-pV(n+d)Z for H, B to F and Al to Cl, cc-pwCVnZ for the d block, and aug-cc-pwCVnZ less its highest diffuse shell for the heavier p block, with core potentials from Cu on. The d block's outer cores and the heavier p block's d shells are correlated, and other cores are frozen. On 14 small reactions of ours, the local approximation was 0.014 eV (0.6% of their mean size) from canonical CCSD(T) on average, and at most 0.04 eV (3%), and bound every complex a little too weakly.", "charges_and_bond_orders": "Charges, Wiberg's bond orders (both in intrinsic atomic orbitals) and frontier levels are ωB97M-V's in SMD. Atoms are numbered by their lines in that point's own structure, and angles are in degrees.", "free_energies": "A free energy adds to each method's energy the zero-point and thermal terms of a rigid rotor and harmonic oscillator, with Grimme's free-rotor entropy for soft modes, at 1 mol/L. Each state is the lowest arrangement that was found for it, with no symmetry number or entropy of conformers, so values are for one bond. Changes of conformer and of hydrogen bonds, the moves of protons away from an intermediate's centre or within the reactants' and products' complexes, and a metal's uptake of water are all taken to be fast.", "barriers_and_rates": "The barrier is the largest rise in free energy along the path, from the separate reactants, their complex, or any intermediate that is reached before that rise's top. B3LYP-D4, with estimated thermal terms, judges which minima off the path are so reached. But where such a minimum seemed deep enough to raise the barrier, and its way in lay within about 30 kJ/mol of that top, ωB97M-V at 25 °C settles it for all methods. Every method's barrier is along the path that is lowest by ωB97M-V, which needn't be its own lowest. Rates are Eyring's, with no tunnelling or recrossing. The continuum is that of pure water at 25 °C at every temperature, which is a rough stand-in for a hot or concentrated bath, and its own entropy is counted in the energy. Bringing molecules together costs a gas's entropy here, so a barrier from the separate reactants probably grows too fast with temperature, by roughly 15 kJ/mol in 100 K, and these rates give no reliable activation energy."}, "known_errors": "These calculations missed their check against measurements, in every method. On 31 measured rates of molecules in water, ωB97M-V's barriers are 13 kJ/mol (17%) off on average, which is over a hundredfold in rate. It orders 49 of 53 clearly different pairs of molecules' rates rightly, but its differences are about as far off as the measured ones are large. Against 19 etch rates of Si, Ge and their compounds, each taken as one site's barrier, it's 27 kJ/mol (30%) off, and orders only 16 of 21 clear pairs rightly, so it doesn't predict selectivities. Its 22 activation energies are 30 kJ/mol (51%) too low on average. No molecule tested an oxidation, fluoride's attack on Si, or any bond of Si or Ge but Si–O, and nothing tested HfO₂, ZrO₂, a low-k film or any III–V compound but AlN. For bonds of Ge, ωB97M-V rightly makes SiGe slower than Si in TMAH, but with a barrier 40 kJ/mol (46%) too high. That of Ge in H₂O₂ is 57 (83%) too high, which wrongly makes it slower than Si there, though it really etches far faster. In our own tests, three new searches in place of the one, with an earlier and less thorough way of following them up, moved 102 barriers by 4 kJ/mol (6%) on average, 13 of them by over 10, and by at most 26. Converging and vibrating the structures again in a triple-zeta basis on every atom moved 21 smaller cases' barriers by 1.2 kJ/mol (1.4%) on average, and by at most 4. The forces leave out the grid's response. Adding it, on a finer grid, moved 34 structures' free energies by 0.3 kJ/mol on average (0.4% of a typical barrier), and by at most 3.", "separate_reactants": {"about": "The zero of every level is the cluster alone at 1 mol/L, and the etchant together with its waters at 1 mol/L, each in the continuum.", "cluster": {"centre": "Ge2", "centre's_charge": 0.15, "centre's_neighbours": [{"atoms": "Ge2–Ge3", "group": "GeH₃, which leaves", "length_ang": 2.437, "bond_order": 0.99, "charge": 0.28}, {"atoms": "Ge2–Ge1", "group": "GeH₃", "length_ang": 2.437, "bond_order": 0.99, "charge": 0.28, "angle_from_the_leaving_atom": 111}, {"atoms": "Ge2–H7", "group": "H", "length_ang": 1.546, "bond_order": 0.97, "charge": -0.08, "angle_from_the_leaving_atom": 110}, {"atoms": "Ge2–H8", "group": "H", "length_ang": 1.546, "bond_order": 0.97, "charge": -0.08, "angle_from_the_leaving_atom": 110}], "highest_filled_eV": -9.348, "lowest_empty_eV": 1.337}, "etchant_with_its_waters": {"molecules": "HF + 3 H₂O", "highest_filled_eV": -11.694}}, "mechanism": "direct: no adduct of the new group was found to lie on the path", "lowest_path_found": [{"point": "the reactants' complex", "molecules": "Ge₃H₈ + HF + 3 H₂O", "free_energy_at_25_C_kJ_per_mol": {"ωB97M-V": 24.5, "PBE0-D3(BJ)": 22.6, "r²SCAN-D4": 24.1, "LC-ωPBE-D3(BJ)": 22.8, "CCSD(T)": 27.2, "ωB97M-V in C-PCM": 41.5}, "energy_without_thermal_terms_by_ωB97M-V_kJ_per_mol": -23.0, "centre": "Ge2", "centre's_charge": 0.14, "centre's_neighbours": [{"atoms": "Ge2–Ge3", "group": "GeH₃, which leaves", "length_ang": 2.436, "bond_order": 1.0, "charge": 0.28}, {"atoms": "Ge2–Ge1", "group": "GeH₃", "length_ang": 2.437, "bond_order": 0.99, "charge": 0.26, "angle_from_the_leaving_atom": 111}, {"atoms": "Ge2–H11", "group": "H", "length_ang": 1.545, "bond_order": 0.96, "charge": -0.08, "angle_from_the_leaving_atom": 110}, {"atoms": "Ge2–H12", "group": "H", "length_ang": 1.546, "bond_order": 0.97, "charge": -0.07, "angle_from_the_leaving_atom": 110}]}, {"point": "saddle 1", "what": "Between the two ends of its descents, Ge2–F4 forms, Ge2–Ge3 breaks, H17 moves from F4 to O5, H18 moves from O5 to O6, H20 moves from O6 to O7 and H21 moves from O7 to Ge3.", "unstable_mode_per_cm": "612i", "that_mode_mostly_changes": ["Ge3–H21", "O7–H21"], "free_energy_at_25_C_kJ_per_mol": {"ωB97M-V": 159.7, "PBE0-D3(BJ)": 163.4, "r²SCAN-D4": 153.8, "LC-ωPBE-D3(BJ)": 170.1, "CCSD(T)": 179.1, "ωB97M-V in C-PCM": 172.4}, "energy_without_thermal_terms_by_ωB97M-V_kJ_per_mol": 119.8, "centre": "Ge2", "centre's_charge": 0.68, "centre's_neighbours": [{"atoms": "Ge2–Ge3", "group": "GeH₃, which leaves", "length_ang": 3.391, "bond_order": 0.11, "charge": -0.21}, {"atoms": "Ge2–Ge1", "group": "GeH₃", "length_ang": 2.438, "bond_order": 0.97, "charge": 0.27, "angle_from_the_leaving_atom": 83}, {"atoms": "Ge2–F4", "group": "F", "length_ang": 1.862, "bond_order": 0.52, "charge": -0.6, "hydrogen_bonds_accepted": 1, "angle_from_the_leaving_atom": 174}, {"atoms": "Ge2–H11", "group": "H", "length_ang": 1.532, "bond_order": 0.94, "charge": -0.09, "angle_from_the_leaving_atom": 83}, {"atoms": "Ge2–H12", "group": "H", "length_ang": 1.537, "bond_order": 0.94, "charge": -0.07, "angle_from_the_leaving_atom": 73}], "other_changing_bonds": [{"atoms": "Ge3–H21", "length_ang": 1.981, "bond_order": 0.4}, {"atoms": "O6–H20", "length_ang": 1.535, "bond_order": 0.19}, {"atoms": "O7–H20", "length_ang": 1.033, "bond_order": 0.64}, {"atoms": "O7–H21", "length_ang": 1.149, "bond_order": 0.48}]}, {"point": "the products' complex", "molecules": "Ge₂H₅F + GeH₄ + 3 H₂O", "free_energy_at_25_C_kJ_per_mol": {"ωB97M-V": 32.6, "PBE0-D3(BJ)": 51.6, "r²SCAN-D4": 44.6, "LC-ωPBE-D3(BJ)": 37.9, "CCSD(T)": 41.9, "ωB97M-V in C-PCM": 54.5}, "energy_without_thermal_terms_by_ωB97M-V_kJ_per_mol": -7.7, "centre": "Ge2", "centre's_charge": 0.74, "centre's_neighbours": [{"atoms": "Ge2–Ge3", "group": "GeH₄, which leaves", "length_ang": 4.297, "bond_order": 0, "charge": 0.38}, {"atoms": "Ge2–Ge1", "group": "GeH₃", "length_ang": 2.436, "bond_order": 0.97, "charge": 0.27}, {"atoms": "Ge2–F4", "group": "F", "length_ang": 1.844, "bond_order": 0.55, "charge": -0.57, "hydrogen_bonds_accepted": 2}, {"atoms": "Ge2–H11", "group": "H", "length_ang": 1.538, "bond_order": 0.95, "charge": -0.08}, {"atoms": "Ge2–H12", "group": "H", "length_ang": 1.536, "bond_order": 0.95, "charge": -0.08}]}], "barrier": {"at_25_C_kJ_per_mol": {"ωB97M-V": 159.7, "PBE0-D3(BJ)": 163.4, "r²SCAN-D4": 153.8, "LC-ωPBE-D3(BJ)": 170.1, "CCSD(T)": 179.1, "ωB97M-V in C-PCM": 172.4}, "range_over_the_methods_kJ_per_mol": 25.3, "that_range_as_percent_of_ωB97M-V's_barrier": 16, "by_ωB97M-V_it_runs": "from the separate reactants to saddle 1", "its_parts_by_ωB97M-V_kJ_per_mol": {"energy_in_a_vacuum": 153.8, "the_continuum": -34.0, "zero_point_energy": -7.9, "thermal_enthalpy": 2.6, "minus_T_times_entropy": 45.3}, "the_same_rise_by_the_structures'_B3LYP-D4_kJ_per_mol": 166.5}, "rates": [{"celsius": 25, "barrier_by_ωB97M-V_kJ_per_mol": 159.7, "log10_of_the_rate_per_second_with_1_mol_per_L_of_etchant": {"ωB97M-V": -15.2, "PBE0-D3(BJ)": -15.8, "r²SCAN-D4": -14.2, "LC-ωPBE-D3(BJ)": -17.0, "CCSD(T)": -18.6, "ωB97M-V in C-PCM": -17.4}, "log10_of_the_dilute_rate_constant_from_the_separate_reactants_by_ωB97M-V_L_per_mol_s": -15.2}, {"celsius": 80, "barrier_by_ωB97M-V_kJ_per_mol": 168.8, "log10_of_the_rate_per_second_with_1_mol_per_L_of_etchant": {"ωB97M-V": -12.1, "PBE0-D3(BJ)": -12.6, "r²SCAN-D4": -11.2, "LC-ωPBE-D3(BJ)": -13.6, "CCSD(T)": -15.0, "ωB97M-V in C-PCM": -14.0}}], "net_reaction": {"about": "That bond's reaction with the neutral reagent, between separate molecules in the continuum with no explicit water, each at 1 mol/L but for water, which is pure. Against eight measured equilibria, ωB97M-V's net reactions are 28 kJ/mol (109%) too favourable for the four in which HF replaces a borate's OH, and 6 (47%) off on average for the rest. Against the NBS tables (Wagman et al., J. Phys. Chem. Ref. Data 11, Suppl. 2, 1982), ωB97M-V in SMD hydrates a lone HF 14 kJ/mol (43%) too weakly, and a water 4 kJ/mol (16%) too strongly, which by itself makes the side with HF too high.", "smiles": "F + [GeH3][GeH2][GeH3] >> [F][GeH2][GeH3] + [GeH4]", "free_energy_at_25_C_kJ_per_mol": {"ωB97M-V": -25.9, "PBE0-D3(BJ)": -11.1, "r²SCAN-D4": -23.6, "LC-ωPBE-D3(BJ)": -20.6, "CCSD(T)": -14.6, "ωB97M-V in C-PCM": -20.6}, "energy_without_thermal_terms_by_ωB97M-V_kJ_per_mol": -13.9}, "other_saddles_or_held_points": {"about": "These are the structures' own B3LYP-D4 energies, with no thermal terms, above the reactants' complex. None is on the paths above.", "list": [{"between": ["the products' complex", "an intermediate with the bond broken and a new group on the centre"], "is_a_saddle": true, "energy_kJ_per_mol": 142.3, "changing_bonds_ang": ["Ge–H 2.18", "O–H 1.04", "O–H 1.17", "O–H 1.26"]}]}, "starts_in_the_search": 8584, "series": ["Ge–GeH₃, with H or GeH₃ on the centre, in which what changes is the number of GeH₃ groups on the centre", "Ge(GeH₃)–GeH₃, with H or OH on the centre, in which what changes is the number of OH groups on the centre", "Ge(GeH₃)–GeH₃, with H or F on the centre, in which what changes is the number of F groups on the centre", "MH₂ with two M′H₃ groups, one of which leaves, in which what changes is the elements M and M′", "GeH₂(GeH₃)–GeH₃ with each etchant"], "structures_ang": {"the separate cluster": ["Ge 0.078 -1.775 1.013", "Ge -0.942 0.286 0.205", "Ge 0.616 1.564 -1.163", "H 1.325 -1.458 1.865", "H -0.905 -2.591 1.881", "H 0.518 -2.656 -0.175", "H -2.202 -0.053 -0.624", "H -1.400 1.145 1.406", "H -0.028 2.865 -1.689", "H 1.074 0.728 -2.376", "H 1.867 1.945 -0.344"], "the reactants' complex": ["Ge 0.746 1.749 -0.633", "Ge 0.593 -0.104 -2.208", "Ge 2.226 -1.829 -1.667", "F -0.194 -0.266 3.240", "O -1.874 1.743 2.239", "O -0.611 -1.645 1.302", "O -2.495 -0.066 0.246", "H 1.956 2.639 -0.990", "H -0.521 2.630 -0.659", "H 0.945 1.228 0.802", "H -0.827 -0.714 -2.191", "H 0.847 0.417 -3.641", "H 3.656 -1.254 -1.708", "H 1.975 -2.368 -0.240", "H 2.151 -3.021 -2.645", "H -0.330 -0.868 2.422", "H -1.324 2.443 1.854", "H -1.237 1.149 2.688", "H 0.166 -1.699 0.722", "H -1.296 -1.116 0.800", "H -2.336 0.671 0.886", "H -2.218 0.280 -0.617"], "saddle 1": ["Ge 1.307 -1.012 -1.068", "Ge -0.682 0.365 -1.371", "Ge -2.179 -2.131 0.371", "F -0.021 1.730 -2.451", "O 1.442 3.063 -0.525", "O 1.307 1.338 1.593", "O -0.774 -0.032 2.189", "H 1.394 -1.571 0.358", "H 1.258 -2.175 -2.076", "H 2.541 -0.135 -1.361", "H -1.216 1.220 -0.218", "H -1.797 -0.196 -2.267", "H -1.615 -2.992 -0.821", "H -3.652 -1.908 -0.145", "H -2.443 -3.292 1.408", "H 2.369 3.174 -0.787", "H 0.997 2.694 -1.316", "H 1.329 1.936 0.800", "H 2.084 0.765 1.502", "H 0.055 0.493 1.868", "H -1.220 -0.730 1.393", "H -0.486 -0.603 2.925"], "the products' complex": ["Ge -0.758 1.166 -1.346", "Ge 1.290 1.763 -0.169", "Ge -1.870 0.960 2.630", "F 2.102 0.157 0.232", "O 0.411 -1.979 0.891", "O 2.426 -1.381 -2.201", "O -0.067 -2.612 -1.749", "H -1.530 0.117 -0.534", "H -1.603 2.442 -1.503", "H -0.391 0.606 -2.730", "H 2.386 2.448 -1.004", "H 1.152 2.395 1.224", "H -2.871 -0.089 2.118", "H -2.241 1.362 4.070", "H -1.912 2.200 1.721", "H -0.452 0.365 2.617", "H -0.340 -1.598 1.374", "H 1.016 -1.224 0.752", "H 2.463 -0.840 -1.393", "H 1.555 -1.832 -2.132", "H -0.007 -2.406 -0.784", "H -0.758 -2.020 -2.085"]}, "run_times": ["search by a learned potential (OrbMol-v2) plus a model of solvation, 3 runs (11 to 22 atoms): 83 to 1,659 s each on 16 vCPUs (AMD EPYC).", "convergence of saddles, with the descents to their ends, by B3LYP-D4 in C-PCM water, in PySCF, 3 runs (22 atoms): 735 to 1,003 s each on 8 vCPUs (AMD EPYC).", "relaxation of the lowest candidates by B3LYP-D4 in C-PCM water, in PySCF, 2 runs (22 atoms): 341 to 356 s each on 8 vCPUs (AMD EPYC).", "vibrations by B3LYP-D4 in C-PCM water, in PySCF, 3 runs (22 atoms): 528 to 637 s each on 16 vCPUs (Intel Xeon).", "relaxation of the lowest candidates by B3LYP-D4 in C-PCM water, in PySCF, 5 runs (2 to 11 atoms): 12 to 117 s each on 4 vCPUs (AMD EPYC).", "vibrations by B3LYP-D4 in C-PCM water, in PySCF, 5 runs (2 to 11 atoms): 7 to 227 s each on 4 vCPUs (AMD EPYC).", "search by a learned potential (OrbMol-v2) plus a model of solvation, 3 runs (2 to 8 atoms): 11 to 151 s each on 4 vCPUs (AMD EPYC).", "def2-TZVPD single points in PySCF, in four functionals in SMD water, and in ωB97M-V also in C-PCM and a vacuum, 8 runs (2 to 22 atoms): 11 to 780 s each on 4 vCPUs (AMD EPYC, Intel Xeon)."]}